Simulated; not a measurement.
{"formula": "Rb3Cu8S6", "space_group": "C2/m", "property": "Bader charges", "method": {"name": "r²SCAN, with Bader's analysis of the density", "program": "our DFT code", "known_error": "In our tests on over 100 crystals, our DFT code's and VASP's mean charges of an element differed by 0.01 e in the median, and by about 0.3 e at most, in perchlorates, where our DFT code's match a calculation with all the electrons."}, "notes": ["Sites are numbered by element in the order of the structure's list, and are given only where an element's atoms differ by 0.05 e or more.", "A Bader charge is not an oxidation state: in a salt it's usually smaller, and in an alloy it also counts how the atoms share the space.", "Our own script averages the atoms' charges, and gives any maximum of the density on a bond between two like atoms of a non-metal or metalloid to those atoms.", "Electrons between the atoms, as in an electride, count as an atom's unless the density has a maximum there."], "values": {"mean_charges_e": {"Rb": 0.8, "Cu": 0.43, "S": -0.97}, "charges_of_unlike_sites_e": {"Cu1": 0.39, "Cu2": 0.51, "Cu3": 0.4, "Cu4": 0.41}, "mean_basin_volumes_Å3": {"Rb": 26.2, "Cu": 12.7, "S": 24.3}}, "structure": {"cell": {"a": 17.852, "b": 3.86, "c": 9.955, "beta": 107.93}, "sites": [["Rb", "2a", 0, 0, 0], ["Rb", "4i", 0.1923, 0, 0.2999], ["Cu", "4i", 0.0159, 0, 0.6393], ["Cu", "4i", 0.1968, 0, 0.9119], ["Cu", "4i", 0.405, 0, 0.2061], ["Cu", "4i", 0.4125, 0, 0.4627], ["S", "4i", 0.1497, 0, 0.6538], ["S", "4i", 0.3361, 0, 0.9805], ["S", "4i", 0.4609, 0, 0.6999]], "relaxed_in": "r²SCAN", "starting_structure": "a measured one from the Crystallography Open Database"}, "ground_state": {"method": "r²SCAN", "program": "our DFT code", "energy_above_hull_meV_per_atom": 27, "magnetic_order": "none"}, "run_times": {"this_property": ["Our DFT code, r²SCAN single point with Bader charges (17 atoms, 300 k-points): 35 s on 16 vCPUs (AMD EPYC)."]}}